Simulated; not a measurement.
{"formula": "Cd2OSe", "space_group": "I-42d", "property": "point defect", "of": {"defect": "Li on Cd's site"}, "method": {"name": "r²SCAN supercell at one k-point, searched from several starting structures in PBEsol, corrected for its size, and set against HSE06's band edges", "program": "VASP 6.6.1, with our DFT code for the band edges and the permittivity, and pydefect 0.10.1 for the correction", "known_error": "Twenty-four acceptors' levels were 0.26 eV from measured ones on average, and mostly too deep; formation energies were 0.5 eV off for Schottky and Frenkel pairs, nearly all in halides, and a like calculation of neutral oxygen vacancies was 0.8 eV off."}, "notes": ["Charges from +1 to −1 were calculated, in a supercell of 48 atoms whose images lie 10.4 Å apart. There, at one mean-value k-point, away from Γ, VASP relaxed nine defect structures with PBEsol, and then, with r²SCAN, the best at each charge that the defect held. A relaxation stops, often at its first step in the second functional, once it is predicted to gain under 4 meV more in the first or 8 meV in the second, and that gain is counted. One that runs out of steps may have up to 50 meV left. The size correction (after Kumagai and Oba) uses a static permittivity of 12.2 to 12.7 by axis, from our DFT code's perturbation theory with r²SCAN. That functional gives this crystal a direct gap of only 0.29 eV, so the permittivity is a rough one, from a coarse k-mesh that avoids the points of high symmetry.", "This Li has no valence electron left to give once the defect's charge is −1, so at +1 the further holes are on the host's atoms. Only the nearest neighbours are listed, so longer bonds may be left out.", "The remaining notes are on the crystal's structure and ground state.", "The gap of an oxide of Zn, Cd, In or tetravalent Sn in r²SCAN is often half the real one."], "caution": "Some of these results are doubtful; see the notes after them.", "structure": {"cell": {"a": 5.609, "c": 10.962}, "sites": [["Cd", "8d", 0.1815, 0.25, 0.125], ["O", "4a", 0, 0, 0], ["Se", "4b", 0, 0, 0.5]], "relaxed_in": "r²SCAN", "starting_structure": "a calculated one from the Alexandria database"}, "values": {"host_band_gap_eV": 0.84, "stable_charges": [1, -1], "transition_levels": [{"charges": "+1/-1", "above_valence_band_eV": 0.66, "below_conduction_band_eV": 0.17}], "formation_energy_with_fermi_level_at_valence_band_top_eV": {"+1": 0.44, "0": 1.21, "-1": 1.76}, "formation_energy_with_fermi_level_in_mid_gap_eV": 0.85, "growth_for_these_energies": {"favours_the_defect": "most", "chemical_potentials_from_elements_at_0_K_eV": {"Li": -2.11, "Cd": -0.77}, "in_equilibrium_with": ["the phases into which the crystal would decompose, in its place", "solid CdO from the Materials Project", "solid CdSe from the Materials Project", "solid Li₂CdO₂ from OQMD", "solid Li₂SeO₃ (structure by analogy)"]}}, "ground_state": {"method": "r²SCAN", "program": "our DFT code", "energy_above_hull_meV_per_atom": 84, "magnetic_order": "none"}, "notes_on_the_results": {"notes": ["Aligned by the mean electrostatic potential, HSE06's valence-band top lies 0.36 eV below r²SCAN's, and its conduction-band bottom 0.19 eV above r²SCAN's, whose gap is 0.28 eV with the supercell's settings. Unless it is said below, a deep level stays put while those edges move, so its depth changes by that edge's shift.", "The level (+1/−1) takes more than one electron at once (negative U), and there the charge 0 lies 0.11 eV higher.", "At a charge of −1, it has 2 O at 1.98 Å and 2 Se at 2.67 Å, where Cd had 2 O at 2.21 Å and 2 Se at 2.65 Å, and lies 0.3 Å off the site. At a charge of +1, it has 2 O at 1.93 Å and 2 Se at 2.71 Å, where Cd had 2 O at 2.21 Å and 2 Se at 2.65 Å, and lies 0.6 Å off the site, and 2 Se atoms have moved 0.8 Å towards the defect's site, and two Se have formed a bond of 2.40 Å.", "These energies put the crystal 84 meV per atom above its competing phases of other formulas, so it is taken as level with them, which narrows the chemical potentials' range or fixes them.", "The following capture's numbers are only for information, and aren't settled, since its level may in truth be shallow. At a charge of −1 the defect can capture a hole from the valence-band top, which frees 0.55 eV. The atoms then move, by 4.5 amu^½ Å in mass-weighted distance, and give 0.17 eV to phonons, so the emission peaks at 0.38 eV. Of that relaxation, 0.09 eV is the correction for the cell's size, mostly for the ions' polarisation beyond it. The motion and its forces are only those within the cell. By the forces that set off that motion, the phonons' mean energy is 14 meV, and so the Huang–Rhys factor is 12. That makes the band 0.11 eV wide at half its height in the cold, and 0.22 eV at 300 K. The two states' parabolas cross 0.22 eV up, which is the classical barrier to capture without light. Any error in HSE06's gap passes into these energies. This capture is at the level (0/−1), 0.55 eV above the valence-band top and 0.29 eV below the conduction-band bottom. That isn't among the levels above, since the state at a charge of 0 misses being stable by 0.11 eV where it comes nearest. In that state, with one unpaired electron and 60% of the atoms' spin on two Se, it has 2 O at 1.95 Å and 2 Se at 2.73 Å, where Cd had 2 O at 2.21 Å and 2 Se at 2.65 Å, and lies 0.5 Å off the site.", "Not every starting structure settled in the search for a distortion that traps an electron at a charge of +1, so a lower state at a charge of 0 may have been missed.", "O₂ is taken as no richer than at 1000 K and 1 bar, and all else is at 0 K. No growth is in equilibrium with so unstable a crystal. Its own atoms' chemical potentials are on average 0.08 eV higher than those that are used, and one element's may be many times that, which would shift the formation energies, but not the levels."]}, "run_times": {"this_property": ["Our DFT code, r²SCAN single point (8 atoms, 75 k-points): 8 s on 4 vCPUs (Intel Xeon Platinum 8375C).", "Our DFT code, HSE06 single point (8 atoms, 5×5×5 k-mesh): 34 s on 16 vCPUs (AMD EPYC).", "Our DFT code, HSE06 single point with band energies (8 atoms, 5×5×5 k-mesh, bands at 3 k-points): 47 s on 16 vCPUs (AMD EPYC).", "Our DFT code, r²SCAN single point with band energies (8 atoms, 5×5×5 k-mesh, bands at 4 k-points): 7 s on 4 vCPUs (AMD EPYC).", "Our DFT code, r²SCAN DFPT permittivity and Born charges with their ground state (8 atoms, 75 k-points): 7.1 min on 4 vCPUs (Intel Xeon 6975P-C).", "Our DFT code, r²SCAN DFPT Γ-point phonons with their ground state (8 atoms, 75 k-points): 57 min on 4 vCPUs (Intel Xeon Platinum 8375C).", "pydefect, finite-size charge corrections, 12 runs: 2 to 3 s each on 4 vCPUs, summing to 32 s.", "Its runs, timed or not, include those on the perfect crystal, and any on an element, but not those behind its hull of competing phases."]}}